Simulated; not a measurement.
{"formula": "TlPu3Br8", "space_group": "R-3m", "property": "electric field gradients and quadrupole couplings", "method": {"name": "r²SCAN+U (U = 1 eV on Pu)", "program": "dft", "known_error": "In our tests on 74 crystals, none a known magnet or with a U, 83 quadrupole couplings lay typically 10% from the measured ones, but small ones can be far off, and in four salts with nearly degenerate d orbitals Fe's Mössbauer splittings were mostly 1.6 to 3 times too large."}, "notes": ["The gradients are for atoms at rest. Vzz is the tensor's principal value of largest size. A coupling is the size of eQVzz/h, for the isotope's tabulated quadrupole moment Q (Stone, IAEA, INDC(NDS)-0833, 2021). A site's number counts its element's sites in the structure's order.", "Spin–orbit coupling is left out, which can move the gradients at and beside Tl and Pu. In our tests it moved some heavy elements' by next to nothing, and Bi's in Bi₂Se₃ by over half.", "We haven't compared a gradient at Tl with measurement, so the known error doesn't cover it.", "The remaining notes are on the crystal's structure and ground state.", "The ground state's moments on plutonium are the spins alone, without the orbital moments that spin–orbit coupling brings. The real moments on plutonium, and their order, may be quite different, and in many such metals they vanish.", "r²SCAN+U can choose the wrong magnetic order, or give one to a crystal that really has none."], "caution": "Some of these results are doubtful; see the notes after them.", "values": {"sites": {"Tl": {"Vzz_1e21_V_per_m2": -7.04, "asymmetry": 0.09}, "Pu": {"Vzz_1e21_V_per_m2": null}, "Br1": {"Vzz_1e21_V_per_m2": -1.83, "asymmetry": 0.13, "Vzz_axis": "at 53° to its shortest bond (to Pu)", "isotope": "79Br", "quadrupole_coupling_size_MHz": 13.6, "highest_NQR_line_MHz": 6.84}, "Br2": {"Vzz_1e21_V_per_m2": -4.94, "asymmetry": 0.42, "isotope": "79Br", "quadrupole_coupling_size_MHz": 36.8, "highest_NQR_line_MHz": 19.0}}}, "structure": {"cell": {"a": 8.752, "c": 23.735}, "sites": [["Tl", "3a", 0, 0, 0], ["Pu", "9d", 0.5, 0, 0.5], ["Br", "6c", 0, 0, 0.2367], ["Br", "18h", 0.1598, 0.8402, 0.0974]], "relaxed_in": "r²SCAN+U (U = 1 eV on Pu)", "starting_structure": "a calculated one from the Alexandria database"}, "ground_state": {"method": "r²SCAN+U", "program": "dft", "energy_above_hull_meV_per_atom": 44, "magnetic_order": "ferromagnetic", "kind_of_order_is_decided_in_this_method": false}, "notes_on_the_results": {"notes": ["In 10²¹ V/m², Vzz comes out as +13.7 (asymmetry 0.81) at Pu. That isn't given as a value, since the f shell may be partly filled, and this calculation can't be relied on for which of its orbitals are filled.", "At Tl, a coarser mesh of k-points may change the gradient by up to a quarter, or by 0.04 × 10²¹ V/m² where it is small.", "The gradients are those of the magnetic state, whose order, uneven filling of the orbitals or slight distortion can give a site a gradient or an asymmetry that the structure's symmetry forbids. Where it makes a site's atoms differ, the largest is given. Vzz runs from −4.94 to −3.56 at Br2 and from −11.3 to +13.7 at Pu. An NQR line leaves out the hyperfine field of that order, which would split it.", "Where the asymmetry is near 1, Vzz's sign and axis say little.", "The remaining notes are on the crystal's structure and ground state.", "The magnetic order is undecided, since the lowest states are too close to rank with confidence.", "An order of the f orbitals strains the crystal by up to 1.2% and shifts atoms by up to 0.05 Å, which is averaged out in the structure that is given.", "The electrons with a U may settle in several states, and this is the lowest that a search found in this cell. An order of f orbitals can distort a crystal far more here than it really does.", "The ground state's Fermi level lies about 0.3 eV below a gap of about 0.6 eV, with 1 hole between them for every 12 atoms.", "The crystal comes out as a metal with its U, which suits insulators: a U favours moments, and an order of charges or orbitals that would open a gap can be missed."]}, "run_times": {"this_property": ["r²SCAN+U single point with electric field gradients, 2 runs (12 atoms, spin-polarised): 5.0 min (210 k-points) and 11 min (448 k-points) on 16 vCPUs (Intel Xeon).", "r²SCAN+U single point, with its SCF unconverged (12 atoms, 216 k-points, spin-polarised): 12 min on 16 vCPUs (Intel Xeon).", "r²SCAN+U single point (12 atoms, 216 k-points, spin-polarised): 36 min on 32 vCPUs (Intel Xeon).", "Together these used 26 vCPU-hours."]}}